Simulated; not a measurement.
{"formula": "BaCa3S4", "space_group": "P6_3/mmc", "property": "refractive index and optical absorption", "method": {"name": "r²SCAN+rVV10 by independent particles, moved to HSE06's gap, without excitons, local fields, phonons or spin–orbit coupling", "program": "dft", "known_error": "In our tests on 54 crystals with direct gaps over 1.2 eV, it missed the refractive index measured below the gap by 3% on average, while Abbe numbers were about a quarter too high, and absorption near the edge was often only half the measured."}, "notes": ["The onsets share the error of HSE06's gap. In our tests on 150 semiconductors to which it gave 1 to 4 eV, HSE06 missed the measured gap by 0.3 eV on average, and was up to about 1 eV too narrow in ionic ones.", "The remaining notes are on the crystal's structure and ground state.", "The gap in r²SCAN+rVV10 is typically 20 to 30% too narrow, by our tests."], "values": {"refractive_index_at_long_wavelengths": 2.15, "electronic_permittivity": 4.62, "refractive_index_at_589_nm": 2.24, "refractive_index_at_589_nm_by_polarisation": {"across c": 2.22, "along c": 2.26}, "birefringence_at_long_wavelengths": 0.028, "birefringence_at_589_nm": 0.041, "abbe_number": 18, "onset_of_direct_absorption_at_1_per_μm_eV": 3.88, "onset_above_band_gap_eV": 0.8, "onset_of_direct_absorption_at_10_per_μm_eV": 4.0, "direct_absorption_at_589_nm_per_μm": 0, "efficiency_of_an_ideal_solar_cell_0.5_μm_thick_by_direct_absorption_percent": 0.1}, "structure": {"cell": {"a": 4.103, "c": 27.334}, "sites": [["Ba", "2c", "1/3", "2/3", 0.25], ["Ca", "2a", 0, 0, 0], ["Ca", "4f", "1/3", "2/3", 0.6179], ["S", "4e", 0, 0, 0.1765], ["S", "4f", "1/3", "2/3", 0.059]], "relaxed_in": "r²SCAN+rVV10", "starting_structure": "a calculated one from the Alexandria database"}, "ground_state": {"method": "r²SCAN+rVV10", "program": "dft", "energy_above_hull_meV_per_atom": 40, "magnetic_order": "none"}, "notes_on_the_results": {"notes": ["Every transition is moved up by 0.69 eV, which makes the least direct gap 3.88 eV, as in HSE06. The band gap in HSE06 is 3.08 eV, and without phonons nothing is absorbed between the two.", "The transition across r²SCAN+rVV10's least direct gap, at M, is allowed: its Kane energy 2|p|²/m is 2.36 eV, as a mean over polarisations (1.5 across c and 4.1 along c). That is summed over the 3 transitions within about 0.03 eV of the lowest.", "Up to 11 eV, the mean ε₂, smoothed, has peaks of 3.0 at 4.3 eV and 7.7 at 7.7 eV.", "Sunlight (AM1.5G) offers 1.5 mA/cm² above the band gap of 3.08 eV, of which a film 500 nm thick on a mirror, with no reflection at its front, absorbs 0.0 by direct transitions. With only the radiative loss of a perfect absorber with that gap, a film's efficiency would be 0.1%. With so indirect a gap a real film also absorbs with a phonon's help, as silicon does, and could be far more efficient."]}, "run_times": {"this_property": ["HSE06 single point with band energies (16 atoms, 36 k-points, bands at 2 k-points): 31 s on 16 vCPUs (AMD EPYC).", "r²SCAN+rVV10 single point with independent-particle optics, 2 runs (16 atoms, 49 k-points): 31 s (1 k-point for the optics, 73 empty bands) and 8.3 min (113 empty bands) on 4 vCPUs (AMD EPYC).", "Together these used 44 vCPU-minutes."]}}